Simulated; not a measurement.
{"formula": "MnGa2MoO6", "space_group": "C2/c", "property": "band gap", "method": {"name": "HSE06, without phonons or spin–orbit coupling", "program": "dft", "known_error": "In our tests on 44 magnetic insulators of 3d metals, HSE06 missed the measured gap, mostly an edge of absorption, by 0.7 eV on average, and was usually too wide."}, "notes": ["An atomic sphere holds only a third to three quarters of a 4d or 5d ion's spin.", "Coordinates of k are in the reciprocal axes of the conventional cell.", "The remaining notes are on the crystal's structure and ground state.", "The gap in r²SCAN+U may be too narrow, but a U on Mo or W can also open a gap in a crystal that is really a metal.", "r²SCAN+U can choose the wrong magnetic order, or give one to a crystal that really has none."], "caution": "Some of these results are doubtful; see the notes after them.", "values": {"band_gap_eV": 1.95, "gap_type": "indirect, but nearly direct", "valence_top_at": "zone-boundary point k = (1, 0, 0)", "conduction_bottom_at": "Γ", "least_direct_gap_eV": 1.96, "least_direct_gap_at": "zone-boundary point k = (1, 0, 0)", "sizes_of_the_largest_moments_within_atomic_spheres_μB": {"Mn": 4.24, "Mo": 1.08}}, "structure": {"cell": {"a": 9.718, "b": 9.221, "c": 5.307, "beta": 99.38}, "sites": [["Mn", "4e", 0, 0.086, 0.25], ["Ga", "8f", 0.1902, 0.407, 0.3017], ["Mo", "4e", 0, 0.7288, 0.25], ["O", "8f", 0.1081, 0.2613, 0.0984], ["O", "8f", 0.118, 0.1021, 0.6354], ["O", "8f", 0.1359, 0.4219, 0.623]], "relaxed_in": "r²SCAN+U (U = 1.7 eV on Mn and 2.7 eV on Mo)", "starting_structure": "a calculated one from the Alexandria database"}, "ground_state": {"method": "r²SCAN+U", "program": "dft", "energy_above_hull_meV_per_atom": 56, "band_gap_eV": 1.44, "magnetic_order": "antiferromagnetic"}, "notes_on_the_results": {"notes": ["HSE06 can hold up moments and open a false gap in a compound of a 4d or 5d metal that is really a metal, as many ruthenates and molybdates are.", "The remaining notes are on the crystal's structure and ground state.", "In rougher runs, whose k-points may differ, another magnetic order has nearly the lowest one's energy, and a gap in r²SCAN+U that is about 0.4 eV narrower."]}, "run_times": {"this_property": ["HSE06 single point with band energies (20 atoms, 36 k-points, bands at 7 k-points, spin-polarised): 1.9 min on 16 vCPUs (AMD EPYC)."]}}